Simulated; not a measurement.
{"material": "amorphous Ge₅₉Ta₃₁Zr₅Te₅ oxide", "nominal_atomic_percent": {"Ge": 18.7, "O": 68.3, "Ta": 9.83, "Te": 1.58, "Zr": 1.58}, "how_its_cells_were_made": "The learned potential PET-MAD-S 1.6 cooled 6 melts of about 102 atoms (starting temperature 3800 to 4300 K) at 83 to 95 K/ps, with its pressure corrected to DFT's, to 45% of their starting temperature, and then to 300 K in a few ps. VASP, in r²SCAN+rVV10 without spin, then relaxed each glass's atoms and volume at 0 K. Springs kept the hot anions from pairing. So fast a quench leaves more disorder than a real glass has, and the composition may really crystallise or unmix.", "cell": "Number 3 of 6. One cell's values scatter about the glass's.", "atoms_in_the_cell": {"Ge": 19, "O": 71, "Ta": 10, "Te": 2, "Zr": 2}, "structure": {"method": "A learned potential's quench, last relaxed in r²SCAN+rVV10 by our DFT code.", "cubic_cell_side_angstrom": 11.558, "positions_angstrom": {"Ge": [[1.23, 10.34, 2.56], [0.66, 4.25, 6.59], [9.61, 9.44, 8.89], [2.02, 11.48, 7.16], [6.6, 6.82, 7.78], [3.0, 0.98, 10.03], [2.73, 4.22, 4.01], [1.97, 1.39, 4.29], [6.74, 9.13, 5.98], [10.09, 3.52, 1.09], [10.85, 8.43, 4.34], [3.28, 3.55, 8.33], [6.64, 2.16, 3.59], [3.64, 6.7, 8.76], [7.65, 7.65, 3.25], [0.68, 10.74, 9.66], [7.89, 6.35, 10.52], [7.99, 1.88, 10.92], [10.52, 6.83, 6.93]], "O": [[4.08, 0.54, 11.32], [6.35, 3.63, 4.69], [2.65, 6.85, 10.14], [9.02, 6.21, 6.27], [1.33, 0.59, 10.5], [5.45, 5.64, 1.76], [2.91, 7.2, 7.22], [11.41, 11.36, 2.2], [1.9, 1.21, 6.03], [5.81, 7.98, 3.05], [3.2, 7.92, 4.13], [9.33, 5.02, 1.6], [4.25, 2.89, 7.04], [11.01, 3.2, 5.99], [7.68, 5.96, 8.83], [7.28, 4.97, 11.41], [9.51, 6.74, 10.92], [1.78, 9.44, 9.91], [11.51, 5.55, 7.54], [6.23, 2.11, 10.93], [9.2, 10.66, 7.67], [5.62, 1.21, 2.4], [0.15, 3.8, 0.45], [10.02, 2.37, 2.37], [5.02, 8.95, 6.0], [6.72, 7.6, 10.9], [9.12, 4.0, 4.53], [3.14, 7.21, 1.4], [3.23, 0.25, 8.41], [10.18, 9.75, 5.18], [4.0, 5.41, 3.99], [2.27, 11.41, 3.51], [0.16, 5.96, 2.15], [9.64, 7.6, 3.34], [0.6, 2.31, 3.77], [0.52, 11.12, 7.96], [5.21, 7.53, 8.69], [7.41, 5.93, 3.74], [1.7, 4.82, 5.29], [2.24, 4.21, 2.31], [4.18, 8.89, 10.9], [5.76, 1.3, 5.0], [7.96, 7.13, 1.59], [9.31, 2.96, 11.15], [5.85, 10.49, 8.97], [2.38, 10.03, 6.22], [0.68, 8.88, 3.36], [11.52, 7.42, 5.6], [8.34, 0.86, 9.56], [7.4, 8.34, 7.36], [8.22, 1.53, 4.16], [8.77, 10.7, 2.8], [7.67, 8.92, 4.52], [3.3, 2.69, 9.84], [6.2, 10.38, 0.34], [0.6, 7.53, 0.2], [3.29, 2.57, 4.15], [10.32, 0.76, 5.15], [8.03, 9.61, 9.66], [10.1, 9.13, 1.08], [6.59, 1.27, 7.65], [1.62, 3.52, 7.87], [7.8, 0.81, 0.76], [10.32, 7.98, 8.24], [10.65, 10.21, 10.1], [7.18, 10.8, 6.22], [6.26, 6.11, 6.26], [2.07, 9.81, 1.14], [7.14, 3.33, 2.25], [4.13, 5.04, 8.58], [7.42, 3.71, 6.89]], "Ta": [[5.96, 2.51, 6.41], [4.35, 6.84, 2.77], [7.81, 4.93, 5.47], [5.91, 9.21, 10.44], [7.26, 5.1, 1.74], [3.25, 8.44, 5.86], [5.8, 0.68, 0.63], [2.24, 8.34, 11.43], [7.48, 11.27, 8.32], [10.28, 2.42, 4.34]], "Te": [[9.79, 10.95, 1.25], [1.37, 5.19, 0.96]], "Zr": [[10.21, 7.12, 1.22], [8.8, 11.1, 4.78]]}}, "density": {"method": "The volume that VASP's r²SCAN+rVV10 gave after the learned potential's quench.", "known_error": "It was 4% from the measured density (root mean square) in 45 oxide glasses and dense films.", "g_per_cm3": 5.12}, "thermal_conductivity": {"method": "Calculated by the harmonic theory of Allen and Feldman, in r²SCAN+rVV10 without spin, by our plane-wave PAW DFT code. That relaxed the cell's atoms again at its volume, to 0.003 eV/Å, and found its force constants by perturbation theory, at 500 eV and Γ. They were interpolated to 4×4×4 wavevectors, with the long-ranged forces of the Born charges. A mode's diffusivity sums its couplings to the others by the heat flux, and we gave that sum's delta function a Gaussian's standard deviation of 1 meV, which is four spacings of the lower half of the modes. The modes have Bose–Einstein statistics, and the structure is frozen at every temperature. Anharmonicity, the long free paths of sound waves, any electrons' heat and a film's interfaces are left out.", "known_error": "It usually reads low, and it failed its check on films. For about 55 bulk oxide glasses at room temperature, it gave a median 0.8 of the measured value, and 0.65 to 1.1 for eight in ten. About a quarter of those were measured as diffusivities, which we multiplied by our own heat capacities. For 19 oxide and nitride films the median was 0.8 too, but that range was 0.5 to 1.6, and it predicted the changes between one laboratory's films no better than assuming none. In–Zn and In–Ga–Zn oxides read 0.45 to 0.75, and no oxide of Hf or Zr could be checked. Other temperatures are nearly unchecked, and the cold values can be much lower still, as Si₃N₄'s was at 100 K.", "at_300_k_w_per_m_k": 0.555, "along_x_y_and_z_at_300_k_w_per_m_k": [0.516, 0.619, 0.53], "by_temperature_w_per_m_k": {"100 K": 0.327, "150 K": 0.419, "200 K": 0.479, "250 K": 0.522, "300 K": 0.555, "400 K": 0.6, "500 K": 0.628, "600 K": 0.645}}, "dielectric_response": {"method": "Perturbation theory in r²SCAN+rVV10 by our DFT code, on a shifted 2×2×2 mesh, with the ions' part from the harmonic modes at Γ. One soft mode can dominate that part in a cell.", "known_error": "These weren't themselves checked against measurements. In 356 oxide cells both constants were a median 2% above those of a method in VASP, whose static constant erred by about 25% against measured oxides. That one was 1.6 to 1.8 times too high for five of nine films with much La or Zr, and only 0.4 to 0.6 of the four highest measured constants, those of Nb₂O₅, SrTa₂O₆, LaLuO₃ and a bismuth borate.", "electronic_dielectric_constant": 3.31, "static_dielectric_constant": 9.0, "mean_born_charges_e": {"Ge": 3.6, "O": -1.98, "Ta": 5.48, "Te": 3.81, "Zr": 4.98}}, "run_times": ["r²SCAN+rVV10 relaxation, perturbation theory with a field and Allen–Feldman sums in our DFT code (104 atoms): 690 s on 16 vCPUs (AMD EPYC)."]}